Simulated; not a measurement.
{"formula": "MnCo2Ni8", "space_group": "C2/m", "property": "relaxed structure and formation energy", "method": {"name": "r²SCAN", "program": "dft", "known_error": "On magnetic metals in our tests, it missed measured formation enthalpies by 0.08 eV per atom and volumes by 2% on average. Its competing phases and elements may have used any of our builds. Put on one zero, their energies agreed within 0.13 meV per atom in nine of ten, but about one magnetic run in fifty ended in another state."}, "notes": ["A learned potential took the relaxation's first steps, and DFT finished it. No distortion of lower symmetry was looked for, except any that an order of spins or orbitals brings, so the crystal may be unstable against one.", "The hull is built from a list of measured and predicted phases of these elements, in the same method. Most of those were relaxed by a learned potential and then loosely by DFT, which in a few left the potential's cell as it was.", "In our tests the cohesive energies of 22 transition metals missed by 0.4 eV per atom on average, and a compound carries its elements' errors in proportion.", "The states at the Fermi level are averaged over about 0.1 eV.", "A label such as Ni1 counts that element's sites, in the structure's order.", "Our list of phases has no other structure of this formula, so none was compared.", "r²SCAN puts the magnetic metals Cr, Fe and Co too low in energy beside many of their compounds, so one that has been made can seem unstable, most of all where that element is among its competing phases. In our tests, the formation energies of CoSb, Co₂P, Zr₂Co, HfCo₂, FeGe, FeSi and Cr₃Si lay about 0.1 to 0.2 eV per atom above measured ones, but those of Pt's alloys with Cr or Fe (CrPt₃, FePt, FePt₃ and Fe₃Pt) lay about as far below.", "r²SCAN can give a metal moments that are too large, or that the real one lacks, and can choose the wrong order."], "structure": {"cell": {"a": 12.678, "b": 3.523, "c": 5.498, "beta": 104.48}, "sites": [["Mn", "2a", 0, 0, 0], ["Co", "4i", 0.2715, 0, 0.3654], ["Ni", "4i", 0.0916, 0, 0.4562], ["Ni", "4i", 0.1837, 0, 0.9103], ["Ni", "4i", 0.3625, 0, 0.8136], ["Ni", "4i", 0.4517, 0, 0.2775]], "relaxed_in": "r²SCAN", "before_relaxation": {"source": "a calculated one from the Alexandria database", "space_group": "C2/m", "cell": {"a": 12.778, "b": 3.535, "c": 5.579, "beta": 104.97}, "sites": [["Mn", "2a", 0, 0, 0], ["Co", "4i", 0.2729, 0, 0.3661], ["Ni", "4i", 0.0926, 0, 0.4556], ["Ni", "4i", 0.1834, 0, 0.9122], ["Ni", "4i", 0.3621, 0, 0.8138], ["Ni", "4i", 0.4528, 0, 0.2757]]}}, "values": {"formation_energy_eV_per_atom": -0.06, "energy_above_hull_meV_per_atom": 24, "cohesive_energy_eV_per_atom": 4.6, "band_gap_eV": 0.0, "states_at_fermi_level_per_eV_per_atom": 0.78, "unenhanced_sommerfeld_coefficient_mJ_per_K2_per_mol_of_atoms": 1.84, "density_g_per_cm3": 8.97, "volume_Å3_per_atom": 10.81, "magnetic_order": "ferromagnetic", "kind_of_order_is_decided_in_this_method": true, "net_moment_μB_per_formula_unit": 13.03, "dimensions_of_bonding": 3, "is_polar": false, "nearest_neighbours_Å": {"Ni–Ni": 2.44, "Co–Ni": 2.45, "Mn–Ni": 2.49}, "neighbours": {"Mn": "12 Ni (2 at 2.49, 6 at 2.50 and 4 at 2.51 Å) [cuboctahedron]", "Co": "10 Ni at 2.45 to 2.50 Å and 2 Co at 2.45 Å [cuboctahedron]", "Ni1": "8 Ni at 2.44 to 2.52 Å, 3 Co (1 at 2.45 and 2 at 2.50 Å) and 1 Mn at 2.49 Å [cuboctahedron]", "Ni2": "8 Ni at 2.45 to 2.50 Å, 3 Co (1 at 2.47 and 2 at 2.48 Å) and 1 Mn at 2.50 Å [cuboctahedron]", "Ni3": "3 Co (1 at 2.45 and 2 at 2.47 Å), 7 Ni at 2.45 to 2.53 Å and 2 Mn at 2.51 Å [cuboctahedron]", "Ni4": "9 Ni at 2.44 to 2.53 Å, 1 Co at 2.45 Å and 2 Mn at 2.50 Å [cuboctahedron]"}, "shortest_distances_of_other_pairs_Å": {"Mn–Mn": 3.52, "Mn–Co": 3.53}, "lowest_mixture_of_other_formulas": [{"formula": "MnNi3", "space_group": "Pm-3m", "share_of_atoms": 0.364, "formation_energy_eV_per_atom": -0.203, "structure_is_from": "the Materials Project"}, {"formula": "CoNi8", "space_group": "I4/mmm", "share_of_atoms": 0.351, "formation_energy_eV_per_atom": -0.007, "structure_is_from": "Alexandria"}, {"formula": "CoNi", "space_group": "Pmma", "share_of_atoms": 0.286, "formation_energy_eV_per_atom": -0.024, "structure_is_from": "our own calculations"}], "energy_above_that_mixture_meV_per_atom": 24}, "notes_on_the_results": {"notes": ["The formation energy is relative to antiferromagnetic δ-Mn (lower in r²SCAN than its usual form), ferromagnetic fcc Co (lower in r²SCAN than its usual form) and ferromagnetic fcc Ni.", "The relaxed crystal is itself among the listed phases, one from Alexandria."]}, "run_times": {"relaxation_and_ground_state": ["The learned potential PET-OMat, first guess at the structure, which DFT may not use (11 atoms): 7 s on 4 vCPUs (AMD EPYC).", "r²SCAN single point (11 atoms, 80 k-points, spin-polarised): 10 s on 4 vCPUs (AMD EPYC).", "r²SCAN single point, 19 runs (spin-polarised): from 10 s (11 atoms, 384 k-points, light settings) to 95 s (44 atoms, 96 k-points, light settings) on 16 vCPUs, summing to 9.8 min.", "r²SCAN single point (11 atoms, 800 k-points, spin-polarised): 4 s on one H100 GPU.", "r²SCAN relaxation, 3 runs (spin-polarised): from 20 s (11 atoms, 360 k-points, 6 steps) to 74 s (22 atoms, 168 k-points, 5 steps) on 16 vCPUs (AMD EPYC), summing to 2.5 min.", "r²SCAN single point with band energies, 2 runs (11 atoms, 800 k-points, bands at 241 k-points, spin-polarised): 1.7 to 2.4 min each on 4 vCPUs (Intel Xeon 6975P-C).", "Together these used 3.6 vCPU-hours and 4 s of an H100."]}}